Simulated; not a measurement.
{"formula": "EuCuGa3", "space_group": "I4mm", "property": "electric field gradients and quadrupole couplings", "method": {"name": "r²SCAN", "program": "dft", "known_error": "In our tests on 74 crystals, none a known magnet or with a U, 83 quadrupole couplings lay typically 10% from the measured ones, but small ones can be far off, and in four salts with nearly degenerate d orbitals Fe's Mössbauer splittings were mostly 1.6 to 3 times too large."}, "notes": ["The gradients are for atoms at rest. Vzz is the tensor's principal value of largest size. A coupling is the size of eQVzz/h, for the isotope's tabulated quadrupole moment Q (Stone, IAEA, INDC(NDS)-0833, 2021). A site's number counts its element's sites in the structure's order.", "Spin–orbit coupling is left out, which can move the gradients at and beside Eu. In our tests it moved some heavy elements' by next to nothing, and Bi's in Bi₂Se₃ by over half.", "We haven't compared a gradient at Eu with measurement, so the known error doesn't cover it.", "The gradients are those of the magnetic state, whose order, uneven filling of the orbitals or slight distortion can give a site a gradient or an asymmetry that the structure's symmetry forbids. Where it makes a site's atoms differ, the largest is given. An NQR line leaves out the hyperfine field of that order, which would split it.", "The remaining notes are on the crystal's structure and ground state.", "r²SCAN puts Eu's filled 4f levels too high, which narrows the gap of a compound of divalent Eu or closes it, and its volume can be 5% too small.", "r²SCAN can choose the wrong magnetic order in a metal."], "caution": "Some of these results are doubtful; see the notes after them.", "structure": {"cell": {"a": 4.218, "c": 10.531}, "sites": [["Eu", "2a", 0, 0, 0], ["Cu", "2a", 0, 0, 0.3734], ["Ga", "2a", 0, 0, 0.6017], ["Ga", "4b", 0, 0.5, 0.2536]], "relaxed_in": "r²SCAN", "starting_structure": "a measured one from the Crystallography Open Database"}, "values": {"sites": {"Eu": {"Vzz_1e21_V_per_m2": 7.03, "asymmetry": 0.08, "isotope": "151Eu", "quadrupole_coupling_size_MHz": 154, "highest_NQR_line_MHz": 46.0}, "Cu": {"Vzz_1e21_V_per_m2": -0.5, "asymmetry": 0.2, "Vzz_axis": "along c (towards a neighbouring Ga)", "isotope": "63Cu", "quadrupole_coupling_size_MHz": 2.68, "highest_NQR_line_MHz": 1.35}, "Ga1": {"Vzz_1e21_V_per_m2": -1.57, "asymmetry": 0.15, "isotope": "69Ga", "quadrupole_coupling_size_MHz": 6.5, "highest_NQR_line_MHz": 3.26}, "Ga2": {"Vzz_1e21_V_per_m2": -5.17, "asymmetry": 0.92, "isotope": "69Ga", "quadrupole_coupling_size_MHz": 21.4, "highest_NQR_line_MHz": 12.1}}}, "ground_state": {"method": "r²SCAN", "program": "dft", "energy_above_hull_meV_per_atom": 0, "magnetic_order": "antiferromagnetic"}, "notes_on_the_results": {"notes": ["At Cu, a coarser mesh of k-points changes the gradient by 6%.", "By Löwdin's projections, Cu's d orbitals hold 9.68 electrons, and dxy + dx²−y² − (dxz + dyz)/2 − dz² is 0.00, with z along the axis of Vzz. These counts move charge from anions to cations, so they compare only between sites with like neighbours, and to about 0.03 electron. A positive imbalance makes Vzz more positive, but uneven p orbitals, which aren't counted, often outweigh it.", "At Eu, Ga1 and Ga2, a coarser mesh of k-points may change the gradient by up to a quarter, or by 0.04 × 10²¹ V/m² where it is small.", "Where the asymmetry is near 1, Vzz's sign and axis say little."]}, "run_times": {"this_property": ["r²SCAN single point with electric field gradients, 2 runs (10 atoms, spin-polarised): 1.7 min (972 k-points) and 4.6 min (2,160 k-points) on 16 vCPUs (AMD EPYC).", "r²SCAN single point (10 atoms, 576 k-points, spin-polarised): 98 s on 16 vCPUs (AMD EPYC).", "Together these used 2.1 vCPU-hours."]}}